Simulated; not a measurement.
{"series": "Knocking Cu, kicked with any ligands of its own, off Cu, along the normal", "what_changes": "the face and its ending, and with them the slab", "about": "These values are gathered from the members' own records, and the series may have further members that aren't given here. A pair of members is compared in the methods that have both. The methods disagree on it if two put it in opposite orders, each by more than any stated margin, and it's otherwise too close to tell if one is within that margin. Signs are counted likewise. A percentage is null where the mean size is within the margin. Agreement between methods doesn't show that they're right.", "quantities": [{"quantity": "the least kick that takes it off, in eV", "methods_and_checks": ["Molecular dynamics in r²SCAN in VASP, on few k-points, with each threshold found to within 3%. Where surfaces are compared, each has one site, chosen for its few bonds to the host, and beside a foreign atom if any is. It needn't be the easiest site. A group's atoms all get the same velocity, and the threshold for a recoil of just one of them could be quite different. A sample was searched again in other functionals. Three thresholds in r²SCAN were checked against electron-beam damage. A threshold's largest part is the energy to free an atom, which was checked by 24 elements' cohesive energies, without zero-point or spin–orbit terms. In r²SCAN those are a mean of 0.36 eV (6%) off, and the differences between elements 0.51 eV (25%), of which 94% have the right sign. The three thresholds meet the marks that were set beforehand, but those differences miss theirs, of 20%, so a comparison between elemental solids is rough."], "members": [{"member": "Cu(100), with half a layer of Cl in fourfold hollows (c(2×2)): Cu from atom 48, with 10 bonds to Cl and Cu", "note": "CuCl₂ leaves.", "r²SCAN": 6.55}, {"member": "bare Cu(100): Cu from atom 64, with 8 bonds to Cu", "note": "Its own record lists doubts.", "r²SCAN": 5.05}, {"member": "bare Cu(110): Cu from atom 56, with 7 bonds to Cu", "r²SCAN": 4.56}, {"member": "bare Cu(111): Cu from atom 48, with 9 bonds to Cu", "note": "Its own record lists doubts.", "r²SCAN": 5.03}]}, {"quantity": "the frozen removal energy, in eV", "methods_and_checks": ["In VASP, on few k-points. The energy to take the kicked atoms far away with every atom frozen, theirs and the slab's, as single points on the r²SCAN structure. The slab and the free atoms are each neutral, and each the lowest that a few starting spins led to. The other methods start from r²SCAN's electronic states, and only rVV10 has long-range dispersion. Nothing relaxes, so it's more than a desorption energy. It can't be measured."], "members": [{"member": "Cu(100), with half a layer of Cl in fourfold hollows (c(2×2)): Cu from atom 48, with 10 bonds to Cl and Cu", "r²SCAN": 4.1, "r²SCAN+rVV10": 4.39, "PBEsol": 4.43, "RPBE": 2.87}, {"member": "bare Cu(100): Cu from atom 64, with 8 bonds to Cu", "note": "Its own record lists doubts.", "r²SCAN": 4.54, "r²SCAN+rVV10": 4.8, "PBEsol": 4.76, "RPBE": 3.43}, {"member": "bare Cu(110): Cu from atom 56, with 7 bonds to Cu", "r²SCAN": 4.24, "r²SCAN+rVV10": 4.48, "PBEsol": 4.43, "RPBE": 3.17}, {"member": "bare Cu(111): Cu from atom 48, with 9 bonds to Cu", "note": "Its own record lists doubts.", "r²SCAN": 4.69, "r²SCAN+rVV10": 4.95, "PBEsol": 4.92, "RPBE": 3.53}], "agreement": {"margin": 0.1, "all methods": {"on_each_member's_sign": {"agree": 4, "disagree": 0}, "on_each_pair's_order": {"agree": 4, "disagree": 0, "too_close_to_tell": 2}}, "r²SCAN+rVV10 against r²SCAN": {"on_each_member's_sign": {"agree": 4, "disagree": 0}, "on_each_pair's_order": {"agree": 5, "disagree": 0, "too_close_to_tell": 1}, "mean_difference": 0.262, "mean_absolute_difference_as_percent_of_the_mean_size": 6.0, "mean_absolute_difference_in_changes_between_members_as_percent_of_their_mean_size": 7.2}, "PBEsol against r²SCAN": {"on_each_member's_sign": {"agree": 4, "disagree": 0}, "on_each_pair's_order": {"agree": 5, "disagree": 0, "too_close_to_tell": 1}, "mean_difference": 0.242, "mean_absolute_difference_as_percent_of_the_mean_size": 5.5, "mean_absolute_difference_in_changes_between_members_as_percent_of_their_mean_size": 20.8}, "RPBE against r²SCAN": {"on_each_member's_sign": {"agree": 4, "disagree": 0}, "on_each_pair's_order": {"agree": 5, "disagree": 0, "too_close_to_tell": 1}, "mean_difference": -1.14, "mean_absolute_difference_as_percent_of_the_mean_size": 26.0, "mean_absolute_difference_in_changes_between_members_as_percent_of_their_mean_size": 25.6}}}]}